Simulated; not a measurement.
{"formula": "Li4Pu3AsS8", "space_group": "R-3m", "property": "refractive index and optical absorption", "method": {"name": "r²SCAN by independent particles, moved to HSE06's gap, without excitons, local fields, phonons or spin–orbit coupling", "program": "dft", "known_error": "We have no test on magnets, and in our tests on 54 other crystals with direct gaps over 1.2 eV, it missed the refractive index measured below the gap by 3% on average."}, "notes": ["Spin–orbit coupling, which is left out, splits a partly filled f shell, and may change the gap and this spectrum markedly.", "The onsets share the error of HSE06's gap. We have no test on such magnets, and in our tests on four magnetic dioxides of actinides HSE06 missed the measured gap by 0.3 eV on average.", "Coordinates of k are in the reciprocal axes of the conventional cell.", "The remaining notes are on the crystal's structure and ground state.", "A partly filled 5f shell has several states in r²SCAN, and a calculation can end in one that is up to 0.1 eV per atom above the lowest, with another gap and another ranking of the magnetic orders.", "r²SCAN puts the filled 5f levels of plutonium too high and the empty ones too low, so the real gap may be much wider than r²SCAN's.", "With spin–orbit coupling a gap in r²SCAN is usually too narrow, so it needn't be nearer the real one than the gap without.", "r²SCAN can choose the wrong magnetic order, or give one to a crystal that really has none."], "caution": "Some of these results are doubtful; see the notes after them.", "structure": {"cell": {"a": 7.891, "c": 18.364}, "sites": [["Li", "3a", 0, 0, 0], ["Li", "9e", 0.5, 0, 0], ["Pu", "9d", 0.5, 0, 0.5], ["As", "3b", 0, 0, 0.5], ["S", "6c", 0, 0, 0.2518], ["S", "18h", 0.1583, 0.8417, 0.5822]], "relaxed_in": "r²SCAN", "starting_structure": "a calculated one from the Alexandria database"}, "values": {"refractive_index_at_long_wavelengths": 2.63, "electronic_permittivity": 6.9, "refractive_index_at_589_nm": 2.96, "refractive_index_at_589_nm_by_polarisation": {"across c": 3.12, "along c": 2.61}, "birefringence_at_long_wavelengths": 0.298, "birefringence_at_589_nm": 0.51, "abbe_number": null, "onset_of_direct_absorption_at_1_per_μm_eV": 2.25, "onset_above_band_gap_eV": 0.27, "onset_of_direct_absorption_at_10_per_μm_eV": 2.73, "direct_absorption_at_589_nm_per_μm": 0, "efficiency_of_an_ideal_solar_cell_0.5_μm_thick_by_direct_absorption_percent": 15.0}, "ground_state": {"method": "r²SCAN", "program": "dft", "energy_above_hull_meV_per_atom": 56, "magnetic_order": "ferromagnetic", "kind_of_order_is_decided_in_this_method": false}, "notes_on_the_results": {"notes": ["Every transition is moved up by 1.48 eV, which makes the least direct gap 2.25 eV, as in HSE06. The band gap in HSE06 is 1.98 eV, and without phonons nothing is absorbed between the two. The calculated cell is nearly 4 copies of a smaller one, whose bands it folds together, so the least direct gap here may be an indirect gap of that smaller cell.", "The transition across r²SCAN's least direct gap, at a point near k = (0.29, 0, 0.57) in this cell's folded zone, is forbidden or nearly so: its Kane energy 2|p|²/m is under 0.01 eV. The first transition at that point whose mean Kane energy is 1 eV or more lies 2.28 eV higher.", "The polarisations' onsets lie close together: their spread, from where one reaches 1 per μm to where all do, is 0.01 eV.", "Up to 9 eV, the mean ε₂, smoothed by 0.1 eV, has peaks of 4.9 at 3.1 eV and 10 at 5.3 eV.", "The mean index rises by 0.1885 from 656 to 486 nm, for an Abbe number of 10.4, which doesn't count, since the crystal absorbs at or near those wavelengths.", "Sunlight (AM1.5G) offers 14.9 mA/cm² above the band gap of 1.98 eV, of which a film 500 nm thick on a mirror, with no reflection at its front, absorbs 9.7 by direct transitions. With only the radiative loss of a perfect absorber with that gap, a film's efficiency would be 15.0%. That is as uncertain as the absorption near the edge.", "The shift exceeds the gap that it corrects, so the strength of the absorption near the edge is uncertain. Where that absorption is strong, the index is uncertain too, even at long wavelengths. In a magnet one shift for all transitions is crude, and those within an ion's own shell, which colour many such crystals, are missing. With Pu, spin–orbit coupling could lower the edge by anything from almost nothing to about 1.2 eV, and no value from this spectrum is corrected for that. If p, d or f levels of Pu form a band edge, spin–orbit coupling mixes them, which can brighten a weak or forbidden transition, though not one that parity forbids. r²SCAN misplaces the f levels of Pu, so the transitions from or to them are unreliable.", "The remaining notes are on the crystal's structure and ground state.", "The ground state's moments on plutonium are the spins alone, without the orbital moments that spin–orbit coupling brings. The real moments on plutonium, and their order, may be quite different, or they may vanish.", "The magnetic order is undecided, since the lowest states are too close to rank with confidence."]}, "run_times": {"this_property": ["HSE06 single point with band energies, 2 runs (16 atoms, 3×3×3 k-mesh, bands at 6 k-points, spin-polarised): 4.5 to 4.8 min each on 16 vCPUs (Intel Xeon).", "PBEsol+U single point, 2 runs (16 atoms, 2×2×2 k-mesh, spin-polarised): 17 to 42 s each on 4 vCPUs (Intel Xeon).", "PBEsol+U search for the lowest filling of the orbitals (16 atoms, 2×2×2 k-mesh, spin-polarised, light settings): 86 s on 4 vCPUs (Intel Xeon).", "r²SCAN single point with independent-particle optics, 2 runs (16 atoms, 128 k-points, spin-polarised): 32 s (1 k-point for the optics, 59 empty bands) and 21 min (100 empty bands, k·p interpolation between the k-points) on 16 vCPUs (Intel Xeon).", "Together these used 8.4 vCPU-hours."]}}